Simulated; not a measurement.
{"formula": "Cs5Sb8", "space_group": "P2_1/c", "property": "Mössbauer parameters", "of": {"nucleus": "121Sb"}, "method": {"name": "r²SCAN+rVV10", "program": "dft", "known_error": "In our tests its isomer shifts missed 16 measured ones by 0.5 mm/s on average, and its quadrupole couplings missed 83 measured ones of various elements, three of them Sb's, by 10% in the median."}, "notes": ["The parameters are for atoms at rest. Velocities are for the γ ray of 37.13 keV. The coupling is eQVzz, for the ground level's tabulated quadrupole moment Q of −543 mb (Stone, IAEA, INDC(NDS)-0833, 2021). A site's number counts its element's sites in the structure's order.", "The isomer shift is against InSb, from the density at the nucleus by a straight line that is fitted to the measured shifts of 16 sites. In our tests that line put InSb itself at +0.47 mm/s, and not at zero. How well it ranks similar crystals hasn't been tested.", "Spin–orbit coupling is left out, which can move the gradients at and beside Sb. In our tests it moved some heavy elements' by next to nothing, and Bi's in Bi₂Se₃ by over half.", "The remaining notes are on the crystal's structure and ground state.", "Without spin–orbit coupling, a narrow gap in r²SCAN+rVV10 of a compound of Sb, Te, Hg or Tl can be too wide as well as too narrow."], "structure": {"cell": {"a": 7.236, "b": 11.417, "c": 27.764, "beta": 96.33}, "sites": [["Cs", "4e", 0.0219, 0.0704, 0.4269], ["Cs", "4e", 0.2137, 0.5342, 0.2435], ["Cs", "4e", 0.2428, 0.1007, 0.0211], ["Cs", "4e", 0.2636, 0.1922, 0.19], ["Cs", "4e", 0.4716, 0.6857, 0.6208], ["Sb", "4e", 0.0178, 0.2066, 0.8165], ["Sb", "4e", 0.029, 0.0434, 0.8911], ["Sb", "4e", 0.1936, 0.6427, 0.8366], ["Sb", "4e", 0.2554, 0.7472, 0.4759], ["Sb", "4e", 0.3061, 0.6309, 0.743], ["Sb", "4e", 0.3089, 0.6362, 0.3869], ["Sb", "4e", 0.4381, 0.0977, 0.5279], ["Sb", "4e", 0.4846, 0.0237, 0.626]], "relaxed_in": "r²SCAN+rVV10", "starting_structure": "a measured one from the Crystallography Open Database"}, "values": {"sites": {"Sb1": {"isomer_shift_mm_per_s": -0.72, "quadrupole_coupling_mm_per_s": 19.8, "Vzz_1e21_V_per_m2": -45.2, "asymmetry": 0.34, "Vzz_axis": "at 80° to its shortest bond (to Sb)"}, "Sb2": {"isomer_shift_mm_per_s": -0.74, "quadrupole_coupling_mm_per_s": 19.08, "Vzz_1e21_V_per_m2": -43.5, "asymmetry": 0.68, "Vzz_axis": "at 88° to its shortest bond (to Sb)"}, "Sb3": {"isomer_shift_mm_per_s": -1.49, "quadrupole_coupling_mm_per_s": 8.09, "Vzz_1e21_V_per_m2": -18.4, "asymmetry": 0.23, "Vzz_axis": "at 60° to its shortest bond (to Sb)"}, "Sb4": {"isomer_shift_mm_per_s": -0.85, "quadrupole_coupling_mm_per_s": 21.53, "Vzz_1e21_V_per_m2": -49.1, "asymmetry": 0.4, "Vzz_axis": "at 89° to its shortest bond (to Sb)"}, "Sb5": {"isomer_shift_mm_per_s": -0.68, "quadrupole_coupling_mm_per_s": 18.72, "Vzz_1e21_V_per_m2": -42.7, "asymmetry": 0.54, "Vzz_axis": "at 88° to its shortest bond (to Sb)"}, "Sb6": {"isomer_shift_mm_per_s": -1.31, "quadrupole_coupling_mm_per_s": 9.18, "Vzz_1e21_V_per_m2": -20.9, "asymmetry": 0.14, "Vzz_axis": "at 71° to its shortest bond (to Sb)"}, "Sb7": {"isomer_shift_mm_per_s": -1.29, "quadrupole_coupling_mm_per_s": 9.31, "Vzz_1e21_V_per_m2": -21.2, "asymmetry": 0.05, "Vzz_axis": "at 59° to its shortest bond (to Sb)"}, "Sb8": {"isomer_shift_mm_per_s": -0.93, "quadrupole_coupling_mm_per_s": 19.43, "Vzz_1e21_V_per_m2": -44.3, "asymmetry": 0.56, "Vzz_axis": "at 89° to its shortest bond (to Sb)"}}, "mean_isomer_shift_mm_per_s": -1.0}, "ground_state": {"method": "r²SCAN+rVV10", "program": "dft", "energy_above_hull_meV_per_atom": 2, "magnetic_order": "none"}, "notes_on_the_results": {"notes": ["By Löwdin's projections, Sb1's valence shell holds 1.65 s and 3.46 p electrons, of which the p orbital along the axis of Vzz holds 1.49 electrons, and the two across it 0.98 each on average; Sb4's valence shell holds 1.70 s and 3.50 p electrons, of which the p orbital along the axis of Vzz holds 1.55 electrons, and the two across it 0.97 each on average; Sb8's valence shell holds 1.69 s and 3.50 p electrons, of which the p orbital along the axis of Vzz holds 1.53 electrons, and the two across it 0.98 each on average. These counts move charge from anions to cations, so they compare only between sites with like neighbours, and to about 0.03 electron. In our tests such counts followed large changes of a gradient, but not always those of about 10%. In a few test crystals an s electron was worth about −19 mm/s of shift, and a p electron +1."]}, "run_times": {"this_property": ["r²SCAN+rVV10 single point with electric field gradients (52 atoms, 16 k-points): 1.7 min on 16 vCPUs (Intel Xeon).", "r²SCAN+rVV10 single point (52 atoms, 16 k-points): 1.8 min on 16 vCPUs (AMD EPYC).", "Together these used 56 vCPU-minutes."]}}